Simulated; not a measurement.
{"material": "amorphous Ta₅₃Zr₄₇", "nominal_atomic_percent": {"Ta": 53.0, "Zr": 47.0}, "how_its_cells_were_made": "The learned potential PET-MAD-S 1.6 cooled 6 melts of about 100 atoms (starting temperature 2500 to 2600 K) at 19 to 180 K/ps, with its pressure corrected to DFT's, to 45% of their starting temperature, and then to 300 K in a few ps. VASP, in r²SCAN at one k-point, without spin, then relaxed each glass's atoms and volume at 0 K. So fast a quench leaves more disorder than a real glass has, and the composition may really crystallise or unmix.", "cell": "Number 1 of 6. One cell's values scatter about the glass's.", "atoms_in_the_cell": {"Ta": 52, "Zr": 46}, "structure": {"method": "A learned potential's quench, relaxed in r²SCAN by VASP.", "cubic_cell_side_angstrom": 12.664, "positions_angstrom": {"Ta": [[11.94, 3.93, 11.97], [8.74, 4.55, 8.07], [5.18, 9.01, 0.02], [12.29, 6.76, 12.66], [9.44, 3.01, 0.18], [10.57, 10.91, 12.18], [4.44, 6.75, 6.97], [3.99, 12.05, 3.49], [8.87, 10.66, 2.28], [1.75, 7.55, 5.99], [8.14, 5.48, 0.81], [0.09, 7.99, 8.16], [5.21, 11.88, 11.47], [2.05, 5.9, 8.54], [1.56, 2.4, 0.27], [3.06, 9.92, 11.06], [8.7, 8.58, 5.63], [5.38, 6.57, 2.01], [10.26, 10.85, 4.98], [5.23, 5.08, 4.65], [7.33, 6.24, 6.47], [12.21, 3.97, 4.18], [9.9, 11.69, 9.72], [5.95, 7.84, 4.6], [0.54, 2.44, 6.52], [4.0, 7.13, 10.49], [12.13, 5.71, 9.83], [7.01, 11.63, 9.31], [4.2, 4.47, 9.55], [8.4, 11.4, 7.01], [3.22, 7.0, 3.88], [1.25, 7.84, 10.7], [10.38, 2.96, 6.17], [5.65, 9.26, 9.92], [9.41, 3.17, 3.19], [3.95, 2.63, 11.68], [11.11, 8.51, 10.48], [7.16, 7.37, 11.7], [7.78, 5.89, 3.56], [10.05, 6.93, 7.95], [3.28, 10.97, 0.91], [0.98, 0.42, 8.42], [10.72, 5.2, 1.78], [7.75, 10.3, 11.91], [6.56, 6.37, 9.18], [7.26, 8.56, 1.93], [11.84, 2.39, 1.77], [7.56, 3.41, 5.3], [4.02, 1.15, 1.39], [4.5, 9.28, 2.75], [0.82, 4.79, 1.71], [9.61, 5.85, 11.0]], "Zr": [[6.57, 1.89, 0.1], [3.27, 2.06, 7.87], [0.24, 7.07, 3.11], [8.46, 0.6, 11.33], [0.66, 10.51, 6.44], [6.35, 3.71, 2.3], [6.81, 1.03, 3.16], [2.58, 7.6, 0.88], [11.94, 0.77, 4.33], [2.92, 8.88, 8.34], [2.37, 0.19, 11.14], [11.82, 0.87, 11.52], [3.84, 9.81, 5.58], [3.84, 11.69, 8.62], [1.1, 3.07, 9.66], [10.7, 2.97, 9.41], [11.02, 0.31, 7.3], [0.47, 9.78, 0.04], [1.69, 9.86, 3.45], [0.9, 12.55, 1.55], [6.33, 9.26, 7.18], [2.52, 4.54, 5.69], [6.83, 10.71, 4.42], [8.42, 8.82, 9.37], [7.45, 3.87, 10.63], [6.21, 11.52, 1.46], [2.35, 0.04, 5.75], [5.23, 5.19, 12.21], [10.72, 9.85, 7.71], [1.79, 2.08, 3.45], [8.27, 1.62, 8.04], [8.83, 0.65, 4.94], [5.61, 1.51, 9.64], [11.63, 8.22, 5.39], [5.85, 0.28, 6.49], [9.88, 7.92, 3.06], [12.28, 5.22, 6.92], [4.46, 2.23, 4.63], [5.81, 3.84, 7.39], [11.55, 10.52, 2.42], [9.94, 5.61, 5.12], [0.34, 10.72, 9.78], [2.05, 5.11, 11.64], [9.72, 8.23, 0.28], [3.49, 4.28, 2.13], [9.75, 0.44, 1.61]]}}, "density": {"method": "The volume that VASP's r²SCAN gave after the learned potential's quench.", "known_error": "Against 31 measured amorphous metals it was 3% high on average, and its root-mean-square error in a change was 9%.", "g_per_cm3": 11.1}, "resistivity": {"method": "Calculated by the Kubo–Greenwood formula, in r²SCAN without spin, by our plane-wave PAW DFT code, at 500 eV on a shifted 3×3×3 mesh. The formula's delta function is broadened to a half-width of 0.1 eV at 1/e of its height. The conductivity is averaged over the axes. The structure is VASP's relaxed one, with no thermal motion, so the temperature enters only by the Fermi function. Spin–orbit coupling, localisation beyond the cell, and a real sample's impurities, voids and surfaces are left out.", "known_error": "It narrowly missed our bar on 93 measured amorphous metals with under 40% of Mn, Fe and Co. It was about 10% low on average, and the root-mean-square error of the logarithm was 26% (32% among films), against 53% for one constant. By a split made afterwards, the 71 that are based on transition metals give 21% against 28%, with 83% of clearly different pairs in the right order, where our bar is 85%. All ten that measure over 300 µΩ cm came out at 0.4 to 0.7 of that. Only one of the 93 held nitrogen, and none was a boride or phosphide of an early transition metal.", "cautions": ["Some of these results are doubtful; see the notes after them."], "at_300_k_microohm_cm": 146.0, "at_other_broadenings_microohm_cm": {"0.05 eV": 151.0, "0.2 eV": 141.0, "0.4 eV": 133.0}, "notes_on_the_results": {"cautions": ["In this cell, Bragg reflections are stronger than in most of our glasses, and such partial order can lower the resistivity.", "Among the checked alloys that were calculated at 100 to 200 µΩ cm, one constant did as well as this method (22%), so a small difference from another such alloy may not be real."]}}, "density_of_states": {"method": "Our sums over the same levels, in r²SCAN without spin, by our plane-wave PAW DFT code, each broadened by exp(−x²/s²) with s = 0.15 eV, and counting both spins.", "known_error": "It wasn't checked against measurements. A measured Sommerfeld coefficient is larger than the bare one, by the electrons' coupling to vibrations and spins.", "at_the_fermi_level_per_ev_and_atom": 1.0}, "run_times": ["r²SCAN ground state and Kubo–Greenwood sums in our DFT code (98 atoms): 430 s on 16 vCPUs (AMD EPYC)."]}